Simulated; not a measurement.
{"fragment": "Ru(C2H5)Cp(CO)2", "formula": "RuC9H10O2", "abbreviations": {"Cp": "cyclopentadienyl, C5H5"}, "face": "Ru(0001)", "about": "Part of a network of reactions for the thermal atomic layer deposition of Ru on itself. The slab was cut from the crystal at rev-vdW-DF2's lattice (a = 2.711, c = 4.276 Å), and is 6.4 Å thick, with its lowest 50% of atoms held. In rev-vdW-DF2's tests of this slab with Cl, CO and an adatom, a finer k-mesh than the energies' moved an energy of adsorption by up to 0.01 eV (0.5%), a wider cell (where the site was the same) by 0.01 eV (0.6%), and more held layers by 0.07 eV (3.3%), where the percentages are of those energies' mean size.", "method": "Plane-wave PAW DFT. rev-vdW-DF2 made the structures and vibrations, from starts that learned potentials proposed, and r²SCAN+rVV10, optB88-vdW and RPBE are single points on those structures. optB88-vdW is close kin to rev-vdW-DF2, so their agreement shows little, and RPBE has no dispersion, so it binds large fragments too weakly. A star marks what is adsorbed. Each fragment is alone in its cell on a clean face, where a film that grows is crowded and rough. Energies are electronic, with no zero-point energy unless they say so. The slab is Ru100, with its lowest 50 atoms held, in a cell of 1.59 nm² by 25 Å, with a dipole correction. Its k-mesh is 2×2 shifted for structures and 3×3 shifted for energies, which are extrapolated from a Gaussian smearing of 0.2 eV. Each energy had a search for lower electronic states. rev-vdW-DF2's also tested for a magnet, and the other methods have spin only where it found one. Free molecules and solids were relaxed in rev-vdW-DF2 too, in cells and meshes of their own, and each method has one cutoff for them and the slab. Atoms count as bonded within 1.22 times the sum of their covalent radii plus 0.1 Å, and hollows of different stacking aren't told apart. Wavenumbers are with the slab held still, so by the reduced mass the stretch of a bond to one of its atoms is too low, by up to about half where that atom is much the lighter.", "search": "The learned potential PET-MAD relaxed 64 starts, which were made by bringing the free molecule down onto the face, and as that could put its centre on the slab, 48 more that were docked. It then tried 32 changes to the lowest. Another learned potential relaxed 96 more starts. DFT relaxed 4 of the proposed structures.", "known_errors": ["Against 9 binding energies of H, O and small molecules on Ru, Rh and Ir, derived from measurements, the mean absolute error was 0.33 eV (29% of the mean size) in rev-vdW-DF2, 0.49 (43%) in r²SCAN+rVV10, 0.33 (29%) in optB88-vdW and 0.29 (25%) in RPBE. In rev-vdW-DF2, all of them were too strong. RPBE's error is mostly that of NH₃ and two alkanes, which it binds too weakly or not at all. In rev-vdW-DF2, 7 differences between them of over 0.2 eV (0.61 on average) were 25% off, and 100% had the right sign. So rev-vdW-DF2 missed our pass mark (0.2 eV and 25%, with differences under 50% off and 85% right in sign). Trends between faces are barely tested. No measured case had a halogen, a precursor or a large ligand, or was on Mo or a compound.", "In all 26 whole reactions that were checked against tabulated enthalpies (of metal halides, carbonyls and RuO₄), all four methods put the way from the gaseous precursor to the film too far uphill, by a mean 1.6 to 1.9 eV a molecule (47% to 57% of the mean size). Their spread doesn't show this error, and how it's shared among the steps is unknown.", "A random 75 early fragments were searched again, about three times as hard and from another seed. In rev-vdW-DF2 that found a state over 0.1 eV lower (3% of a mean formation energy) in 6 of them, by at most 0.8 eV. The larger ones among them had had about 50 to 65 starts on PET-MAD, where later ones have 112."], "first_starts_that_became_something_else_on_PET-MAD": {"Ru(C2H5)Cp(CO)* + CO*": 1}, "adsorption_energy_eV": {"reaction": "Ru(C2H5)Cp(CO)2(g) → Ru(C2H5)Cp(CO)2*", "rev-vdW-DF2": -2.81, "r²SCAN+rVV10": -3.31, "optB88-vdW": -2.64, "RPBE": -0.34, "range": "2.97 eV, 131% of their mean size (0.67 eV without RPBE)", "signs": "agree"}, "formation_energy_eV": {"reaction": "Ru(solid) + 9 CH4(g) + 2 H2O(g) → Ru(C2H5)Cp(CO)2* + 15 H2(g)", "rev-vdW-DF2": 8.39, "r²SCAN+rVV10": 9.23, "optB88-vdW": 8.3, "RPBE": 11.76, "range": "3.46 eV, 37% of their mean size (0.93 eV without RPBE)", "signs": "agree"}, "desorption": {"about": "Whole, by detailed balance with an ideal gas, assuming that every collision sticks with no barrier, on 15 sites a nm². It may react sooner. The adsorbate's atoms vibrate harmonically on a rigid slab, with imaginary modes and those under 50 cm⁻¹ raised to that, which understates the entropy of what is loosely bound.", "°C": [200, 300, 400], "rev-vdW-DF2_zero_point_change_on_adsorbing_eV": -0.04, "free_energy_of_adsorption_at_10_Pa_eV": {"rev-vdW-DF2": [-1.31, -0.99, -0.68], "r²SCAN+rVV10": [-1.81, -1.5, -1.18], "optB88-vdW": [-1.14, -0.83, -0.51]}, "log10_rate_constant_per_s": {"rev-vdW-DF2": [-10.2, -5.1, -1.5], "r²SCAN+rVV10": [-15.6, -9.5, -5.2], "optB88-vdW": [-8.5, -3.6, -0.2], "range": [7.1, 5.9, 5.0]}, "unbound_at_this_structure_or_too_weakly_bound_for_a_rate_in": ["RPBE"]}, "in_rev-vdW-DF2": {"bonded": "Ru to 3 Ru; C to 3 Ru (×2); O to 1 Ru (×2)", "bonds_to_the_slab_Å": {"Ru1–Ru(s)": [2.81, 2.82, 2.9], "C19–Ru(s)": [2.15, 2.2, 2.25], "O20–Ru(s)": [2.13], "C21–Ru(s)": [2.07, 2.23, 2.45], "O22–Ru(s)": [2.16]}, "own_bonds_Å": {"Ru1–C2": 2.25, "C2–C5": 1.51, "Ru1–C9": 2.32, "Ru1–C11": 2.24, "C9–C11": 1.42, "Ru1–C13": 2.25, "C11–C13": 1.44, "Ru1–C15": 2.33, "C13–C15": 1.42, "Ru1–C17": 2.36, "C9–C17": 1.43, "C15–C17": 1.43, "Ru1–C19": 2.0, "C19–O20": 1.26, "Ru1–C21": 1.99, "C21–O22": 1.25}, "bader_charge_e": -0.84, "bader_charges_e": {"Ru1": 0.69, "C2": -0.12, "C5": 0.03, "C9": -0.09, "C11": -0.09, "C13": -0.1, "C15": -0.08, "C17": -0.11, "C19": 0.34, "O20": -1.05, "C21": 0.39, "O22": -1.07}, "work_function_eV": {"clean": 5.29, "with_it": 4.45}, "d_band_centre_of_the_bonded_atoms_when_clean_eV": -1.46, "largest_move_of_a_slab_atom_Å": 0.16, "wavenumbers_cm-1": "44 45 66 77 100 115 138 150 154 164 219 250 276 283 298 307 322 339 356 372 408 421 433 496 564 574 599 692 797 805 813 821 843 894 906 938 962 983 997 1015 1037 1048 1107 1165 1225 1237 1336 1341 1344 1361 1393 1401 1410 1421 1440 1452 2919 2934 2977 2992 3013 3031 3127 3142 3156 3169", "poses_and_their_eV_above_it_on_the_structures_mesh": [["Ru to 3 Ru; C to 3 Ru (×2); O to 1 Ru (×2)", 0.0], ["Ru to 3 Ru; C to 2 Ru; O to 1 Ru (×2); C to 1 Ru", 0.06], ["Ru to 3 Ru; C to 2 Ru (×2); O to 1 Ru (×2)", 0.06], ["Ru to 3 Ru; C to 3 Ru; O to 1 Ru; C to 1 Ru", 0.06]], "structure_Å": "Ru1 0.00 0.00 2.45; C2 -1.82 0.85 3.47; H3 -2.31 -0.04 3.86; H4 -2.44 1.24 2.65; C5 -1.62 1.92 4.52; H6 -1.05 2.78 4.15; H7 -2.62 2.30 4.82; H8 -1.15 1.54 5.44; C9 0.82 -1.72 3.76; H10 0.41 -2.73 3.70; C11 0.32 -0.66 4.57; H12 -0.51 -0.73 5.26; C13 1.13 0.50 4.32; H14 1.03 1.47 4.79; C15 2.13 0.14 3.38; H16 2.91 0.79 2.98; C17 1.93 -1.23 3.02; H18 2.57 -1.82 2.37; C19 -0.03 1.79 1.57; O20 0.00 2.95 2.08; C21 -1.47 -1.06 1.63; O22 -2.48 -1.63 2.11; Ru(s) -1.54 0.90 0.16; Ru(s) -0.17 -1.52 0.09; Ru(s) 1.23 0.91 0.08; Ru(s) -0.18 3.32 -0.01; Ru(s) -2.95 -1.48 0.01"}, "run_times": ["a search for a fragment's poses with the learned potential PET-MAD (122 atoms): 853 s on 16 vCPUs (AMD EPYC).", "relaxations with a learned potential, and not DFT (122 atoms): 38 s on one shared H100.", "rev-vdW-DF2 relaxation of a slab, 5 runs (100 to 122 atoms): 82 to 731 s each on 16 vCPUs (AMD EPYC).", "rev-vdW-DF2 single point on a slab, with a search for lower electronic states, 4 runs (100 to 122 atoms): 47 to 897 s each on 16 vCPUs (AMD EPYC).", "r²SCAN+rVV10 single point on a slab, with a search for lower electronic states, 2 runs (100 to 122 atoms): 266 to 327 s each on 16 vCPUs (AMD EPYC).", "optB88-vdW single point on a slab, with a search for lower electronic states, 2 runs (100 to 122 atoms): 78 to 106 s each on 16 vCPUs (AMD EPYC).", "RPBE single point on a slab, with a search for lower electronic states, 2 runs (100 to 122 atoms): 54 to 78 s each on 16 vCPUs (AMD EPYC).", "rev-vdW-DF2 force constants of an adsorbate by finite differences in the DFT code, 4 runs (122 atoms): 864 to 1,496 s each on 16 vCPUs (AMD EPYC)."]}